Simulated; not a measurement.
{"formula": "Fe5Ni4", "space_group": "I4/mmm", "property": "Bader charges", "method": {"name": "r²SCAN, with Bader's analysis of the density", "program": "our DFT code", "known_error": "In our tests on over 100 crystals, our DFT code's and VASP's mean charges of an element differed by 0.01 e in the median, and by about 0.3 e at most, in perchlorates, where our DFT code's match a calculation with all the electrons."}, "notes": ["Sites are numbered by element in the order of the structure's list, and are given only where an element's atoms differ by 0.05 e or more.", "A Bader charge is not an oxidation state: in a salt it's usually smaller, and in an alloy it also counts how the atoms share the space.", "Our own script averages the atoms' charges, and gives any maximum of the density on a bond between two like atoms of a non-metal or metalloid to those atoms.", "Electrons between the atoms, as in an electride, count as an atom's unless the density has a maximum there.", "The remaining notes are on the crystal's structure and ground state.", "r²SCAN puts the magnetic metals Cr, Fe and Co too low in energy beside many of their compounds, so one that has been made can seem unstable, most of all where that element is among its competing phases.", "r²SCAN can give a metal moments that are too large, or that the real one lacks, and can choose the wrong order."], "structure": {"cell": {"a": 7.707, "c": 3.428}, "sites": [["Fe", "2a", 0, 0, 0], ["Fe", "8h", 0.3308, 0.3308, 0], ["Ni", "8i", 0.3374, 0, 0]], "relaxed_in": "r²SCAN", "starting_structure": "a calculated one from the Alexandria database"}, "values": {"mean_charges_e": {"Fe": 0.23, "Ni": -0.28}, "charges_of_unlike_sites_e": {"Fe1": 0.16, "Fe2": 0.24}, "mean_basin_volumes_Å3": {"Fe": 11.1, "Ni": 11.6}}, "ground_state": {"method": "r²SCAN", "program": "our DFT code", "energy_above_hull_meV_per_atom": 68, "magnetic_order": "ferromagnetic"}, "notes_on_the_results": {"notes": ["The remaining notes are on the crystal's structure and ground state.", "Another structure of this formula, one from Alexandria in space group I4/mmm too but with its atoms arranged differently, lies 25 meV per atom below the crystal."]}, "run_times": {"this_property": ["Our DFT code, r²SCAN single point with Bader charges (9 atoms, 1,029 k-points, spin-polarised): 2.0 min on 4 vCPUs (AMD EPYC)."]}}